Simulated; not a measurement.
{"formula": "Ba2NF", "space_group": "Fd-3m", "property": "relaxed structure and formation energy", "method": {"name": "r²SCAN", "program": "dft", "known_error": "On compounds other than oxides and halides in our tests, it missed measured formation enthalpies by 0.06 eV per atom and volumes by 1.6% on average. Its competing phases and elements may have used any of our builds. Put on one zero, their energies agreed within 0.13 meV per atom in nine of ten, but about one magnetic run in fifty ended in another state."}, "notes": ["A learned potential took the relaxation's first steps, and DFT finished it. No distortion of lower symmetry was looked for, except any that an order of spins or orbitals brings, so the crystal may be unstable against one.", "The hull is built from a list of measured and predicted phases of these elements, in the same method. Most of those were relaxed by a learned potential and then loosely by DFT, which in a few left the potential's cell as it was.", "The formation energy is relative to bcc Ba, N₂ molecules and F₂ molecules."], "caution": "Some of these results are doubtful; see the notes after them.", "structure": {"origin_choice": 2, "cell": {"a": 11.356}, "sites": [["Ba", "32e", 0.2427, 0.2427, 0.2427], ["N", "16c", 0, 0, 0], ["F", "16d", 0.5, 0.5, 0.5]], "relaxed_in": "r²SCAN", "before_relaxation": {"source": "a calculated one from the Open Quantum Materials Database", "space_group": "Fd-3m", "origin_choice": 2, "cell": {"a": 11.294}, "sites": [["Ba", "32e", 0.2432, 0.2432, 0.2432], ["N", "16c", 0, 0, 0], ["F", "16d", 0.5, 0.5, 0.5]]}}, "values": {"formation_energy_eV_per_atom": -1.964, "energy_above_hull_meV_per_atom": 0, "cohesive_energy_eV_per_atom": 4.4, "band_gap_eV": 1.02, "gap_is_direct": true, "least_direct_gap_eV": 1.02, "density_g_per_cm3": 5.58, "volume_Å3_per_atom": 22.88, "magnetic_order": "none", "dimensions_of_bonding": 3, "is_polar": false, "nearest_neighbours_Å": {"Ba–N": 2.76, "Ba–F": 2.92}, "neighbours": {"Ba": "3 N at 2.76 Å and 3 F at 2.92 Å [BaN₃F₃ octahedron, angles 87 to 93°]", "N": "6 Ba at 2.76 Å", "F": "6 Ba at 2.92 Å"}, "shortest_distances_of_other_pairs_Å": {"Ba–Ba": 3.78}, "lowest_mixture_of_other_formulas": [{"formula": "Ba12N7", "space_group": "P2/m", "share_of_atoms": 0.559, "formation_energy_eV_per_atom": -0.624, "structure_is_from": "our own calculations"}, {"formula": "BaF2", "space_group": "Fm-3m", "share_of_atoms": 0.375, "formation_energy_eV_per_atom": -4.183, "structure_is_from": "the Materials Project"}, {"formula": "BaN2", "space_group": "C2/c", "share_of_atoms": 0.066, "formation_energy_eV_per_atom": -0.68, "structure_is_from": "the Materials Project"}], "energy_above_that_mixture_meV_per_atom": -1}, "notes_on_the_results": {"notes": ["Through its 3 N and 3 F, Ba shares edges with 12 Ba, and corners with 6 Ba (Ba–N/F–Ba 180°).", "Another structure of this formula, one from the Materials Project in space group R-3m, lies 1 meV per atom below the crystal, which counts as a tie, and has nearly the same volume.", "No moments survive from a start with parallel spins.", "The band gap is direct, at Γ.", "At its size, the gap in r²SCAN is typically 20 to 40% too narrow, by our tests, and can be under half the real one."]}, "run_times": {"relaxation_and_ground_state": ["The learned potential PET-MAD, first guess at the structure, which DFT may not use (16 atoms): 9 s on 4 vCPUs (Intel Xeon).", "r²SCAN single point, 2 runs (16 atoms): 12 s (5×5×5 k-mesh) and 14 s (3×3×3 k-mesh, spin-polarised) on 4 vCPUs (AMD EPYC).", "r²SCAN relaxation (16 atoms, 3×3×3 k-mesh, 5 steps): 13 s on 4 vCPUs (AMD EPYC).", "r²SCAN single point with band energies, 2 runs (16 atoms, 3×3×3 k-mesh): 7 s (bands at 2 k-points) and 16 s (bands at 22 k-points) on 4 vCPUs (AMD EPYC).", "Together these used 4.7 vCPU-minutes."]}}